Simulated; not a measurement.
{"formula": "Cu2FeGaO4", "space_group": "P-3m1", "property": "refractive index and optical absorption", "method": {"name": "r²SCAN+U by independent particles, moved to HSE06's gap, without excitons, local fields, phonons or spin–orbit coupling", "program": "dft", "known_error": "We have no test on magnets, and in our tests on 54 other crystals with direct gaps over 1.2 eV, it missed the refractive index measured below the gap by 3% on average."}, "notes": ["In a magnet one shift for all transitions is crude, and those within an ion's own shell, which colour many such crystals, are missing. Its magnetic order, with its orbitals, has less symmetry than the given structure, and so adds to any difference between polarisations. Domains, or warmth, would average that part out.", "The onsets share the error of HSE06's gap. In our tests on 44 magnetic insulators of 3d metals, HSE06 missed the measured gap, mostly an edge of absorption, by 0.7 eV on average, and was usually too wide.", "The remaining notes are on the crystal's structure and ground state.", "r²SCAN binds monovalent Cu in oxides too weakly against divalent Cu and the metal, by about 0.1 eV for each Cu atom in our test against measurement. So it makes Cu₂O unstable against CuO and Cu, though the real one is stable.", "In our tests on oxides, the gap in r²SCAN with a U missed measured ones by 0.5 eV on average, and was about as often too wide as too narrow.", "r²SCAN+U can choose the wrong magnetic order, or give one to a crystal that really has none."], "caution": "Some of these results are doubtful; see the notes after them.", "values": {"refractive_index_at_long_wavelengths": 2.41, "electronic_permittivity": 5.82, "refractive_index_at_589_nm": 3.02, "refractive_index_at_589_nm_by_polarisation": {"across c": 3.11, "along c": 2.83}, "birefringence_at_long_wavelengths": 0.182, "birefringence_at_589_nm": 0.524, "abbe_number": null, "onset_of_direct_absorption_at_1_per_μm_eV": 1.94, "onset_above_band_gap_eV": 0.14, "onset_of_direct_absorption_at_10_per_μm_eV": 2.13, "direct_absorption_at_589_nm_per_μm": 6.9, "efficiency_of_an_ideal_solar_cell_0.5_μm_thick_by_direct_absorption_percent": 21.5}, "structure": {"cell": {"a": 3, "c": 11.439}, "sites": [["Cu", "2d", "1/3", "2/3", 0.2511], ["Fe", "1a", 0, 0, 0], ["Ga", "1b", 0, 0, 0.5], ["O", "2d", "1/3", "2/3", 0.0915], ["O", "2d", "1/3", "2/3", 0.4129]], "relaxed_in": "r²SCAN+U (U = 2.5 eV on Fe)", "starting_structure": "a calculated one from the Open Quantum Materials Database"}, "ground_state": {"method": "r²SCAN+U", "program": "dft", "energy_above_hull_meV_per_atom": 9, "magnetic_order": "antiferromagnetic"}, "notes_on_the_results": {"notes": ["Every transition is moved up by 0.87 eV, which makes the least direct gap 1.92 eV, as in HSE06. The band gap in HSE06 is 1.79 eV, and without phonons nothing is absorbed between the two.", "The transition across r²SCAN+U's least direct gap is weak: its Kane energy 2|p|²/m is 0.13 eV, as a mean over polarisations (0.12 across c and 0.17 along c). The first transition at that point whose mean Kane energy is 1 eV or more lies 2.21 eV higher.", "Some polarisation reaches 1 per μm at 1.92 eV, and at 2.06 eV all of them do, a spread of 0.14 eV. By axis, it is first reached at 1.94 eV across c and 1.93 eV along c.", "Up to 9 eV, the mean ε₂, smoothed by 0.1 eV, has 6 peaks, of which the lowest in energy and the most prominent are 2.2 at 2.2 eV, 7.6 at 4.5 eV, 7.3 at 5.4 eV and 3.8 at 6.9 eV.", "Light of 589 nm lies above the direct gap, so the index there is the real part of a complex one, which we haven't tested and which can change fast with the wavelength. The mean index doesn't rise from 656 nm to 486, where it is 2.74 and 2.69, so it has no Abbe number.", "Sunlight (AM1.5G) offers 19.9 mA/cm² above the band gap of 1.79 eV, of which a film 500 nm thick on a mirror, with no reflection at its front, absorbs 15.8 by direct transitions. With only the radiative loss of a perfect absorber with that gap, a film's efficiency would be 21.5%.", "The order of its spins splits polarisations that the given structure makes alike, so the spread of the onsets is unsure, and the birefringence may owe something to that order."]}, "run_times": {"this_property": ["HSE06 single point with band energies (32 atoms, 24 k-points, bands at 7 k-points, spin-polarised): 2.1 min on 16 vCPUs (AMD EPYC).", "r²SCAN+U single point with independent-particle optics (32 atoms, 192 k-points, 285 bands, k·p interpolation between the k-points, spin-polarised): 3.5 min on 16 vCPUs (AMD EPYC).", "r²SCAN+U single point with independent-particle optics (32 atoms, 192 k-points, 1 k-point for the optics, 60 empty bands, spin-polarised): 1.7 min on 16 vCPUs (AMD EPYC).", "Together these used 2.0 vCPU-hours."]}}